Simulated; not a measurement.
{"formula": "SrMg2O3", "space_group": "Immm", "property": "relaxed structure and formation energy", "method": {"name": "r²SCAN", "program": "dft", "known_error": "On oxides and halides in our tests, it missed measured formation enthalpies by 0.07 eV per atom and volumes by 1% on average. Its competing phases and elements may have used any of our builds. Put on one zero, their energies agreed within 0.13 meV per atom in nine of ten, but about one magnetic run in fifty ended in another state."}, "notes": ["A learned potential took the relaxation's first steps, and DFT finished it. No distortion of lower symmetry was looked for, except any that an order of spins or orbitals brings, so the crystal may be unstable against one.", "The hull is built from a list of measured and predicted phases of these elements, in the same method. Most of those were relaxed by a learned potential and then loosely by DFT, which in a few left the potential's cell as it was.", "A label such as O1 counts that element's sites, in the structure's order.", "The formation energy is relative to fcc Sr (ferromagnetic in r²SCAN, unlike the real metal; the moments lower that metal by about 8 meV per Sr atom), hcp Mg and O₂ molecules.", "Our list of phases has no other structure of this formula, so none was compared.", "The gap in r²SCAN is typically 20 to 30% too narrow, by our tests."], "structure": {"cell": {"a": 3.354, "b": 4.139, "c": 10.55}, "sites": [["Sr", "2a", 0, 0, 0], ["Mg", "4i", 0, 0, 0.3104], ["O", "2c", 0.5, 0.5, 0], ["O", "4j", 0.5, 0, 0.2014]], "relaxed_in": "r²SCAN", "before_relaxation": {"source": "a calculated one from the Open Quantum Materials Database", "space_group": "Pmmn", "origin_choice": 2, "cell": {"a": 4.095, "b": 10.564, "c": 3.348}, "sites": [["Sr", "2a", 0.25, 0.25, 0.2424], ["Mg", "4e", 0.25, 0.5608, 0.2512], ["O", "2b", 0.25, 0.75, 0.2567], ["O", "4e", 0.25, 0.0493, 0.7512]]}}, "values": {"formation_energy_eV_per_atom": -2.904, "energy_above_hull_meV_per_atom": 70, "cohesive_energy_eV_per_atom": 5.19, "band_gap_eV": 4.09, "gap_is_direct": true, "least_direct_gap_eV": 4.09, "density_g_per_cm3": 4.18, "volume_Å3_per_atom": 12.21, "magnetic_order": "none", "dimensions_of_bonding": 3, "is_polar": false, "nearest_neighbours_Å": {"Mg–O": 2.0, "Sr–O": 2.66}, "neighbours": {"Sr": "8 O (4 at 2.66 and 4 at 2.71 Å) [SrO₈ cube]", "Mg": "5 O (1 at 2.00, 2 at 2.03 and 2 at 2.07 Å) [MgO₅ trigonal bipyramid]", "O1": "2 Mg at 2.00 Å (180° apart) and 4 Sr at 2.66 Å", "O2": "4 Mg (2 at 2.03 and 2 at 2.07 Å) and 2 Sr at 2.71 Å"}, "shortest_distances_of_other_pairs_Å": {"Mg–Mg": 2.95, "Sr–Mg": 3.28, "Sr–Sr": 3.35}, "lowest_mixture_of_other_formulas": [{"formula": "MgO", "space_group": "Fm-3m", "share_of_atoms": 0.667, "formation_energy_eV_per_atom": -2.973, "structure_is_from": "the Materials Project"}, {"formula": "SrO", "space_group": "Fm-3m", "share_of_atoms": 0.333, "formation_energy_eV_per_atom": -2.976, "structure_is_from": "the Materials Project"}], "energy_above_that_mixture_meV_per_atom": 70}, "notes_on_the_results": {"notes": ["The crystal's relaxation began in space group Pmmn with 12 atoms in the primitive cell, and ended within 0.03 Å of the higher symmetry of space group Immm.", "Through its 8 O, Sr shares faces with 2 Sr, edges with 2 Sr and 10 Mg, and corners with 4 Sr and 4 Mg. Through its 5 O, Mg shares edges with 5 Sr and 4 Mg, and corners with 2 Sr and 5 Mg (Mg–O–Mg 111 to 180°).", "No moments survive from a start with parallel spins.", "The band gap is direct, at Γ."]}, "run_times": {"relaxation_and_ground_state": ["The learned potential PET-MAD, first guess at the structure, which DFT may not use (12 atoms): 13 s on 4 vCPUs (AMD EPYC).", "r²SCAN single point, 3 runs: from 5 s (6 atoms, 144 k-points, spin-polarised) to 6 s (12 atoms, 72 k-points, spin-polarised) on 4 vCPUs, summing to 16 s.", "r²SCAN relaxation, 3 runs: from 5 s (6 atoms, 144 k-points, 2 steps) to 20 s (12 atoms, 270 k-points, 2 steps) on 4 vCPUs (Intel Xeon), summing to 34 s.", "r²SCAN single point with band energies, 2 runs (6 atoms, 144 k-points): 3 s (bands at 4 k-points) and 4 s (bands at 143 k-points) on 4 vCPUs.", "Together these used 4.7 vCPU-minutes."]}}